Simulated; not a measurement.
{"formula": "BaMgAu2Ga2", "space_group": "P-3m1", "property": "electric field gradients and quadrupole couplings", "method": {"name": "r²SCAN", "program": "dft", "known_error": "These runs use's own PAW data, which differ from the ground state's."}, "notes": ["The gradients are for atoms at rest. Vzz is the tensor's principal value of largest size. A coupling is the size of eQVzz/h, for the isotope's tabulated quadrupole moment Q (Stone, IAEA, INDC(NDS)-0833, 2021).", "Spin–orbit coupling is left out, which can move the gradients at and beside Au. In our tests it moved some heavy elements' by next to nothing, and Bi's in Bi₂Se₃ by over half."], "caution": "Some of these results are doubtful; see the notes after them.", "values": {"sites": {"Ba": {"Vzz_1e21_V_per_m2": -7.84, "asymmetry": 0.0, "isotope": "137Ba", "quadrupole_coupling_size_MHz": 44.8, "highest_NQR_line_MHz": 22.4}, "Mg": {"Vzz_1e21_V_per_m2": 0.87, "asymmetry": 0.0, "isotope": "25Mg", "quadrupole_coupling_size_MHz": 4.18, "highest_NQR_line_MHz": 1.25}, "Au": {"Vzz_1e21_V_per_m2": 10.7, "asymmetry": 0.0, "Vzz_axis": "along c (towards a neighbouring Ga)", "isotope": "197Au", "quadrupole_coupling_size_MHz": 142, "highest_NQR_line_MHz": 71.1}, "Ga": {"Vzz_1e21_V_per_m2": 5.61, "asymmetry": 0.0, "isotope": "69Ga", "quadrupole_coupling_size_MHz": 23.2, "highest_NQR_line_MHz": 11.6}}}, "structure": {"cell": {"a": 4.493, "c": 7.857}, "sites": [["Ba", "1a", 0, 0, 0], ["Mg", "1b", 0, 0, 0.5], ["Au", "2d", "1/3", "2/3", 0.3282], ["Ga", "2d", "1/3", "2/3", 0.6898]], "relaxed_in": "r²SCAN", "starting_structure": "a calculated one from the Alexandria database"}, "ground_state": {"method": "r²SCAN", "program": "dft", "energy_above_hull_meV_per_atom": 0, "magnetic_order": "none"}, "notes_on_the_results": {"notes": ["By Löwdin's projections in the DFT code, Au's d orbitals hold 9.63 electrons, and dxy + dx²−y² − (dxz + dyz)/2 − dz² is −0.03, with z along the axis of Vzz. These counts move charge from anions to cations, so they compare only between sites with like neighbours, and to about 0.03 electron. A positive imbalance makes Vzz more positive, but uneven p orbitals, which aren't counted, often outweigh it.", "The gradient at Au is less sure than the known error says. Those of linear gold(I) were 11 to 38% too small, and those of square-planar gold(III) up to 1.9 mm/s off, most of all where the measured one is near zero.", "At Ba, Mg and Ga, a coarser mesh of k-points may change the gradient by up to a quarter, or by 0.04 × 10²¹ V/m² where it is small."]}, "run_times": {"this_property": ["r²SCAN single point with electric field gradients (6 atoms, 3,564 k-points): 99 s on 4 vCPUs (Intel Xeon).", "r²SCAN single point with electric field gradients on a coarser k-mesh as a check (6 atoms, 1,536 k-points): 47 s on 4 vCPUs (Intel Xeon).", "r²SCAN single point (6 atoms, 847 k-points): 22 s on 4 vCPUs (AMD EPYC).", "Together these used 11 vCPU-minutes."]}}